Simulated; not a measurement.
{"formula": "GaWMoO6", "space_group": "Pc", "property": "infrared spectrum", "method": {"name": "r²SCAN+U (U = 3 eV on W and 2.7 eV on Mo), from the harmonic vibrations at Γ and the Born charges, with those charges from Berry phases, and with the electronic permittivity in HSE06", "program": "dft", "known_error": "In our tests of r²SCAN on 200 measured infrared and Raman lines of 41 crystals, half of the frequencies were within 1.6% and nine in ten within 7%, soft ones worst, but no intensity was compared with a measurement; none of those tests was on a magnet."}, "notes": ["In our tests HSE06's electronic permittivity was 5% below the measured one in MnO, and 7 to 25% below PBEsol+U's in four oxides.", "By symmetry, the optical modes are 25A′ + 26A″, seen in both Raman and infrared spectra.", "Only a few kinds of bond are examined in naming a mode's motion, so it may also stretch others.", "The lines are at their harmonic, transverse frequencies. Stability away from Γ wasn't calculated. Intensities are areas, averaged over directions and for a mole of the formula as it's written. A relative one has the largest as 100. Brackets give the direction of the field that is absorbed. Only the main shares of the kinetic energy are given.", "The values leave out spin–orbit coupling.", "The remaining notes are on the crystal's structure and ground state.", "The gap in r²SCAN+U may be too narrow, but a U on Mo or W can also open a gap in a crystal that is really a metal.", "The magnetic orders were compared without spin–orbit coupling, which is strong on W, and can change which is lowest.", "r²SCAN+U can choose the wrong magnetic order, or give one to a crystal that really has none.", "With a U, an order of the d orbitals can distort a crystal far more than it really does."], "caution": "The crystal's structure or ground state is in some doubt; see the notes after the results.", "values": {"infrared_active_lines": 51, "strongest_line_cm-1": 379, "its_intensity_km_per_mol": 1533, "total_intensity_km_per_mol": 12180, "highest_polar_longitudinal_frequency_cm-1": 821, "lines": [{"frequency_cm-1": 102, "symmetry": "A″ (∥ b)", "relative_intensity": 1, "raman_active": true, "kinetic_energy": "W 73%"}, {"frequency_cm-1": 102, "symmetry": "A′ (⊥ b)", "relative_intensity": 2, "raman_active": true, "kinetic_energy": "W 75%"}, {"frequency_cm-1": 130, "symmetry": "A″ (∥ b)", "relative_intensity": 0, "raman_active": true, "kinetic_energy": "Ga 48%, Mo 29%, W 17%"}, {"frequency_cm-1": 134, "symmetry": "A′ (⊥ b)", "relative_intensity": 4, "raman_active": true, "kinetic_energy": "Ga 52%, Mo 40%"}, {"frequency_cm-1": 145, "symmetry": "A″ (∥ b)", "relative_intensity": 6, "raman_active": true, "kinetic_energy": "W 40%, Ga 24%, Mo 24%"}, {"frequency_cm-1": 153, "symmetry": "A′ (⊥ b)", "relative_intensity": 0, "raman_active": true, "kinetic_energy": "O 100%"}, {"frequency_cm-1": 212, "symmetry": "A″ (∥ b)", "relative_intensity": 10, "raman_active": true, "kinetic_energy": "Mo 39%, W 29%, O 24%"}, {"frequency_cm-1": 214, "symmetry": "A′ (⊥ b)", "relative_intensity": 13, "raman_active": true, "kinetic_energy": "W 34%, Ga 30%, Mo 19%"}, {"frequency_cm-1": 218, "symmetry": "A″ (∥ b)", "relative_intensity": 1, "raman_active": true, "kinetic_energy": "W 46%, Ga 25%, Mo 17%"}, {"frequency_cm-1": 225, "symmetry": "A′ (⊥ b)", "relative_intensity": 49, "raman_active": true, "kinetic_energy": "O 51%, W 28%, Mo 19%"}, {"frequency_cm-1": 234, "symmetry": "A″ (∥ b)", "relative_intensity": 2, "raman_active": true, "kinetic_energy": "O 89%"}, {"frequency_cm-1": 236, "symmetry": "A″ (∥ b)", "relative_intensity": 46, "raman_active": true, "kinetic_energy": "O 44%, Ga 33%"}, {"frequency_cm-1": 240, "symmetry": "A′ (⊥ b)", "relative_intensity": 12, "raman_active": true, "kinetic_energy": "Mo 36%, Ga 33%, O 20%"}, {"frequency_cm-1": 251, "symmetry": "A″ (∥ b)", "relative_intensity": 6, "raman_active": true, "kinetic_energy": "O 78%"}, {"frequency_cm-1": 254, "symmetry": "A″ (∥ b)", "relative_intensity": 5, "raman_active": true, "kinetic_energy": "O 52%, Ga 32%"}, {"frequency_cm-1": 257, "symmetry": "A′ (⊥ b)", "relative_intensity": 26, "raman_active": true, "kinetic_energy": "W 37%, O 27%, Ga 20%"}, {"frequency_cm-1": 272, "symmetry": "A″ (∥ b)", "relative_intensity": 9, "raman_active": true, "kinetic_energy": "Ga 42%, Mo 28%, O 25%"}, {"frequency_cm-1": 274, "symmetry": "A′ (⊥ b)", "relative_intensity": 13, "raman_active": true, "kinetic_energy": "Ga 70%, Mo 21%"}, {"frequency_cm-1": 290, "symmetry": "A′ (⊥ b)", "relative_intensity": 10, "raman_active": true, "kinetic_energy": "Mo 35%, Ga 31%, O 18%"}, {"frequency_cm-1": 290, "symmetry": "A″ (∥ b)", "relative_intensity": 13, "raman_active": true, "kinetic_energy": "Mo 34%, Ga 29%, O 21%"}, {"frequency_cm-1": 298, "symmetry": "A′ (⊥ b)", "relative_intensity": 20, "raman_active": true, "kinetic_energy": "O 75%"}, {"frequency_cm-1": 302, "symmetry": "A′ (⊥ b)", "relative_intensity": 19, "raman_active": true, "kinetic_energy": "O 89%"}, {"frequency_cm-1": 305, "symmetry": "A″ (∥ b)", "relative_intensity": 14, "raman_active": true, "kinetic_energy": "O 85%"}, {"frequency_cm-1": 306, "symmetry": "A″ (∥ b)", "relative_intensity": 5, "raman_active": true, "kinetic_energy": "O 84%"}, {"frequency_cm-1": 359, "symmetry": "A′ (⊥ b)", "relative_intensity": 0, "raman_active": true, "kinetic_energy": "O 100%"}, {"frequency_cm-1": 376, "symmetry": "A′ (⊥ b)", "relative_intensity": 59, "raman_active": true, "kinetic_energy": "O 89%"}, {"frequency_cm-1": 379, "symmetry": "A′ (⊥ b)", "relative_intensity": 100, "raman_active": true, "kinetic_energy": "O 82%, Mo 16%"}, {"frequency_cm-1": 414, "symmetry": "A″ (∥ b)", "relative_intensity": 0, "raman_active": true, "kinetic_energy": "O 99%"}, {"frequency_cm-1": 432, "symmetry": "A″ (∥ b)", "relative_intensity": 0, "raman_active": true, "kinetic_energy": "O 98%", "motion": "stretches Ga–O"}, {"frequency_cm-1": 432, "symmetry": "A′ (⊥ b)", "relative_intensity": 0, "raman_active": true, "kinetic_energy": "O 97%", "motion": "stretches Ga–O"}, {"frequency_cm-1": 459, "symmetry": "A′ (⊥ b)", "relative_intensity": 4, "raman_active": true, "kinetic_energy": "O 94%"}, {"frequency_cm-1": 461, "symmetry": "A″ (∥ b)", "relative_intensity": 6, "raman_active": true, "kinetic_energy": "O 93%"}, {"frequency_cm-1": 478, "symmetry": "A′ (⊥ b)", "relative_intensity": 6, "raman_active": true, "kinetic_energy": "O 97%", "motion": "stretches W–O and Ga–O"}, {"frequency_cm-1": 480, "symmetry": "A″ (∥ b)", "relative_intensity": 3, "raman_active": true, "kinetic_energy": "O 97%", "motion": "stretches W–O and Ga–O"}, {"frequency_cm-1": 490, "symmetry": "A″ (∥ b)", "relative_intensity": 0, "raman_active": true, "kinetic_energy": "O 95%", "motion": "stretches Ga–O"}, {"frequency_cm-1": 491, "symmetry": "A′ (⊥ b)", "relative_intensity": 21, "raman_active": true, "kinetic_energy": "O 95%", "motion": "stretches Ga–O and W–O"}, {"frequency_cm-1": 507, "symmetry": "A″ (∥ b)", "relative_intensity": 28, "raman_active": true, "kinetic_energy": "O 98%", "motion": "stretches W–O"}, {"frequency_cm-1": 521, "symmetry": "A′ (⊥ b)", "relative_intensity": 56, "raman_active": true, "kinetic_energy": "O 99%", "motion": "stretches W–O"}, {"frequency_cm-1": 538, "symmetry": "A″ (∥ b)", "relative_intensity": 63, "raman_active": true, "kinetic_energy": "O 98%"}, {"frequency_cm-1": 555, "symmetry": "A′ (⊥ b)", "relative_intensity": 74, "raman_active": true, "kinetic_energy": "O 96%", "motion": "stretches W–O"}, {"frequency_cm-1": 559, "symmetry": "A″ (∥ b)", "relative_intensity": 34, "raman_active": true, "kinetic_energy": "O 97%"}, {"frequency_cm-1": 583, "symmetry": "A′ (⊥ b)", "relative_intensity": 12, "raman_active": true, "kinetic_energy": "O 99%"}, {"frequency_cm-1": 610, "symmetry": "A′ (⊥ b)", "relative_intensity": 7, "raman_active": true, "kinetic_energy": "O 98%", "motion": "stretches W–O"}, {"frequency_cm-1": 626, "symmetry": "A″ (∥ b)", "relative_intensity": 13, "raman_active": true, "kinetic_energy": "O 95%", "motion": "stretches Ga–O and W–O"}, {"frequency_cm-1": 645, "symmetry": "A′ (⊥ b)", "relative_intensity": 10, "raman_active": true, "kinetic_energy": "O 96%", "motion": "stretches Ga–O and W–O"}, {"frequency_cm-1": 657, "symmetry": "A″ (∥ b)", "relative_intensity": 1, "raman_active": true, "kinetic_energy": "O 93%", "motion": "stretches Ga–O and W–O"}, {"frequency_cm-1": 674, "symmetry": "A″ (∥ b)", "relative_intensity": 3, "raman_active": true, "kinetic_energy": "O 91%", "motion": "stretches W–O"}, {"frequency_cm-1": 697, "symmetry": "A″ (∥ b)", "relative_intensity": 1, "raman_active": true, "kinetic_energy": "O 91%", "motion": "stretches W–O"}, {"frequency_cm-1": 713, "symmetry": "A′ (⊥ b)", "relative_intensity": 2, "raman_active": true, "kinetic_energy": "O 99%", "motion": "stretches Ga–O"}, {"frequency_cm-1": 798, "symmetry": "A′ (⊥ b)", "relative_intensity": 1, "raman_active": true, "kinetic_energy": "O 100%", "motion": "stretches W–O"}, {"frequency_cm-1": 821, "symmetry": "A″ (∥ b)", "relative_intensity": 0, "raman_active": true, "kinetic_energy": "O 100%", "motion": "stretches W–O"}]}, "structure": {"cell": {"a": 4.598, "b": 4.6, "c": 10.345, "beta": 115.74}, "sites": [["Ga", "2a", 0, 0.2484, 0], ["W", "2a", 0.3285, 0.2532, 0.3336], ["Mo", "2a", 0.665, 0.247, 0.6641], ["O", "2a", 0.0444, 0.0411, 0.838], ["O", "2a", 0.2966, 0.4573, 0.4951], ["O", "2a", 0.3586, 0.0571, 0.1658], ["O", "2a", 0.6353, 0.4482, 0.8342], ["O", "2a", 0.7005, 0.0561, 0.4988], ["O", "2a", 0.9744, 0.4424, 0.1663]], "relaxed_in": "r²SCAN+U (U = 3 eV on W and 2.7 eV on Mo)", "starting_structure": "a calculated one from the Alexandria database"}, "ground_state": {"method": "r²SCAN+U", "program": "dft", "energy_above_hull_meV_per_atom": 39, "magnetic_order": "antiferromagnetic"}, "notes_on_the_results": {"notes": ["The Born charges, as means over directions and each element's atoms, are 3.85 for Ga, 6.84 for W, 5.42 for Mo and −2.68 for O. A line's dipole needn't follow from the mean Born charges, since their principal values run from 5.12 to 8.21 for W, from 3.75 to 6.45 for Mo and from −5.21 to −1.20 for O.", "The remaining notes are on the crystal's structure and ground state.", "The crystal's relaxation began in space group P4_2nm with 18 atoms in the primitive cell, and didn't keep that symmetry.", "A U works against bonds between atoms of Mo or W, and favours moments in their place. In this crystal, atoms of Mo or W have moments, and their polyhedra share edges or faces. Not all such neighbours really bond. But if these do, their moments, their couplings and the gap may be false, and a form with shorter bonds may be more stable. An oxide may also seem much more stable than it is: of 36 with such moments, the U lowered the energy above the hull in 28, and by over 100 meV per atom in 11."]}, "run_times": {"this_property": ["r²SCAN+U finite-difference Γ-point phonons with their ground state (18 atoms, 120 k-points, spin-polarised): 28 min on 16 vCPUs (AMD EPYC).", "r²SCAN+U single point with Berry-phase polarisation, 55 runs (18 atoms, 256 k-points, spin-polarised): 34 to 66 s each on 16 vCPUs (AMD EPYC), summing to 45 min.", "HSE06 single point (18 atoms, 48 k-points, spin-polarised): 9.3 min on 16 vCPUs (AMD EPYC).", "HSE06 DFPT permittivity and Born charges with their ground state (18 atoms, 48 k-points, further k-points of its own for the field's response, spin-polarised): 13 min on 32 vCPUs (AMD EPYC).", "Together these used 29 vCPU-hours."]}}